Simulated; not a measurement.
{"material": "amorphous SiO₂/largely crystalline HfO₂ with an oxide layer of 50% La and 50% Y", "family": "dipole layers between amorphous silica and largely crystalline hafnia", "design": {"dopant": "Y", "codopant": "La", "share": 50}, "added_cations_1e14_per_cm2": {"La": 3.63, "Y": 3.63}, "method": "Learned potentials made this structure. NEP89 quenched the two films, and PET-MAD relaxed them, and then, with every mass set to 25 u, melted the middle of the stack at 5000 K, held it at 3200 K for 4.5 ps, cooled it to 1400 K in 9 ps and then to 100 K, and relaxed it. r²SCAN at 500 eV (PAW, Γ point, dipole correction) then relaxed it for up to 12 steps, towards 0.12 eV/Å. Atoms tagged 0 stayed where the potentials put them, and those tagged 2 moved as one body. The undoped stacks' and crystalline oxides' values were calculated beforehand in the DFT code, with the same PAW files. A threshold shift is the vacuum step of a blank, which is the same stack with a layer of HfO₂, less this stack's.", "check_against_measurements": "This method missed its check: for six elements, differences between mean shifts were 0.32 V off, where 0.25 was allowed and predicting no change gives 0.44. That supports a large change's direction, and not its size. The other quantities are unchecked. Measured with Y alone, in other stacks: −0.14 V for 0.1 nm of its oxide, and −0.22 V for 0.7 nm (Zheng et al., IEEE Transactions on Electron Devices, 2022).", "limits": "There is no silicon channel, gate metal or fixed charge, and the layer was put at the interface by hand. The potentials have no explicit long-range electrostatics. PET-MAD's energies favour large dipoles more than r²SCAN's do, so it probably exaggerates differences between layers. The slab's free faces can set its gap. The melt's height is fixed by an assumed volume for each oxide, which the added thickness mostly repeats.", "note": "This is one small glass. Its step scatters from glass to glass by 0.6 to 1.2 V, depending on the layer, so only the mean of many is a prediction. A state's shares are as the DFT code divides it among the atoms, and another division would give other shares.", "zero_of_the_shifts": "The blank only adds HfO₂ to HfO₂, which should shift nothing, yet its vacuum step lies 0.26 ± 0.05 V from that of the stack with no layer, for an unknown cause. So the zero of these shifts is unsure by about that much, and those from the blank were mostly more negative than the measured ones.", "threshold_shift_of_all_cells_V": {"mean": -0.47, "standard_error": 0.073, "cells": 127, "mean_from_the_stack_with_no_layer": -0.209}, "r2SCAN": {"vacuum_step_hafnia_less_silica_eV": -1.643, "slab_gap_eV": 4.156, "highest_filled_state_shares": {"O": 0.92, "Si": 0.02, "Hf": 0.01, "Y": 0.0, "La": 0.05}, "lowest_empty_state_shares": {"O": 0.38, "Si": 0.0, "Hf": 0.6, "Y": 0.0, "La": 0.01}, "threshold_shift_V": -0.356, "largest_force_left_eV_per_angstrom": 0.399, "dopants": {"La": {"effective_coordination_number": 4.79, "oxygen_bond_angstrom": 2.377, "share_of_its_oxygens_on_Si": 0.47, "share_of_its_oxygens_on_Hf": 0.59}, "Y": {"effective_coordination_number": 5.16, "oxygen_bond_angstrom": 2.28, "share_of_its_oxygens_on_Si": 0.44, "share_of_its_oxygens_on_Hf": 0.67}}, "Si_O_Si_bridges": 40, "oxygens_on_one_Si": 16, "O_O_bonds": 0}, "HSE06_on_that_structure": {"vacuum_step_hafnia_less_silica_eV": -1.792, "slab_gap_eV": 5.191}, "structure_from_the_learned_potentials": {"cell_angstrom": [10.5, 10.5, 29.0], "elements": "O O O O Si O O Si O O O Si O O Si O O Si O O O O O O O O O O Si O Si O Si O O Si O Si O O O O Si O Si O O Si O O Si Si Si O O Si O O O O O Si Si O Si Si O Si Si Si O O O O O O O O O O O Hf Hf O Hf Hf O O O O O O O O O O O O O Hf O Hf O Hf O O O Hf O O O O Hf O O O O O Hf O Hf O Hf Hf Hf Hf Hf Hf Hf Hf O O O Hf Hf O O Hf O O O Hf O Hf O Y O O La O O O O Y Y La Y O La O La O O O", "tags": "10111101010011110011001101001001100010001001010101010111000000010100100111211111222121211122212122222212121112221111221211211111212212222222111211111111111111111111", "positions_angstrom": [[1.273, 2.172, 9.582], [8.316, 8.392, 5.391], [6.569, 3.363, 10.114], [10.084, 1.495, 11.425], [0.59, 0.049, 11.448], [0.117, 6.712, 14.763], [6.318, 6.711, 5.212], [6.332, 1.952, 10.865], [1.421, 1.264, 5.466], [6.633, 0.574, 9.986], [6.534, 1.057, 5.891], [5.37, 5.598, 5.904], [3.923, 9.83, 10.094], [4.429, 4.974, 9.39], [1.152, 7.856, 15.302], [0.64, 3.915, 11.565], [9.181, 1.003, 5.532], [1.27, 0.757, 8.763], [6.319, 3.9, 18.618], [9.921, 1.334, 14.497], [0.269, 9.429, 5.667], [5.67, 9.144, 5.699], [8.029, 8.558, 9.852], [3.46, 7.397, 9.234], [2.613, 5.385, 7.507], [6.727, 5.998, 10.241], [7.86, 4.992, 8.068], [8.038, 2.604, 7.249], [5.699, 4.748, 10.392], [3.978, 0.631, 5.667], [2.709, 4.539, 6.123], [9.434, 6.01, 10.155], [4.07, 8.26, 10.476], [3.137, 3.019, 6.42], [5.168, 0.045, 7.964], [8.206, 8.943, 8.291], [0.966, 10.135, 9.888], [0.126, 0.5, 6.05], [1.202, 4.577, 5.531], [2.591, 0.856, 7.836], [1.888, 0.502, 12.249], [9.595, 8.329, 7.712], [6.825, 8.054, 5.974], [5.644, 8.179, 10.774], [2.78, 1.459, 6.335], [4.66, 1.66, 10.581], [8.992, 4.563, 5.729], [7.116, 7.497, 10.742], [10.44, 6.802, 5.738], [6.858, 1.702, 12.363], [10.389, 5.257, 6.211], [3.678, 8.281, 13.434], [3.793, 6.082, 8.348], [0.228, 9.196, 15.472], [9.43, 3.448, 9.586], [3.182, 3.696, 15.094], [3.939, 5.173, 5.235], [8.042, 10.459, 7.726], [7.034, 8.044, 7.602], [0.086, 0.824, 7.662], [4.993, 6.322, 7.304], [9.786, 8.22, 6.097], [7.77, 4.099, 6.719], [10.104, 9.469, 12.122], [9.235, 4.966, 8.938], [5.051, 0.349, 9.547], [6.305, 4.276, 6.06], [5.329, 0.082, 6.341], [0.12, 2.858, 10.489], [7.97, 1.132, 6.614], [10.423, 5.112, 7.846], [3.316, 7.937, 11.86], [5.29, 0.395, 16.485], [9.491, 3.745, 20.09], [5.574, 7.245, 23.734], [4.404, 7.278, 20.08], [4.356, 3.71, 20.199], [7.994, 7.026, 16.132], [3.887, 5.492, 18.22], [7.814, 10.013, 14.954], [8.336, 1.993, 21.971], [1.616, 8.99, 23.36], [4.203, 0.242, 22.261], [7.796, 7.428, 12.204], [9.45, 3.743, 22.26], [5.45, 5.452, 19.571], [5.615, 5.488, 21.778], [2.007, 7.471, 16.639], [7.506, 9.172, 17.694], [4.297, 2.12, 18.188], [8.016, 7.239, 23.786], [2.764, 0.241, 23.784], [3.088, 5.492, 21.972], [2.282, 9.473, 18.851], [0.323, 7.243, 23.732], [1.712, 4.482, 19.745], [5.574, 3.741, 23.735], [0.366, 8.989, 21.775], [2.764, 3.741, 23.788], [1.616, 5.491, 23.36], [8.015, 0.24, 23.784], [6.868, 8.99, 23.361], [4.876, 7.381, 14.072], [1.617, 1.989, 23.36], [9.582, 1.23, 17.212], [0.365, 5.492, 21.774], [9.849, 0.157, 20.102], [0.515, 8.928, 19.643], [9.144, 4.985, 13.516], [3.087, 1.992, 21.971], [8.338, 8.99, 21.971], [8.336, 5.492, 21.97], [0.86, 2.057, 16.303], [1.458, 7.099, 19.528], [2.092, 2.711, 14.308], [9.504, 7.284, 20.094], [8.015, 3.743, 23.788], [5.614, 1.983, 21.778], [8.482, 7.322, 18.055], [0.364, 1.982, 21.776], [2.896, 3.642, 18.541], [6.866, 6.822, 19.133], [6.867, 1.989, 23.362], [9.191, 9.932, 16.421], [9.167, 5.366, 15.548], [0.074, 5.472, 19.637], [3.701, 0.191, 17.718], [3.022, 7.432, 18.332], [4.202, 3.742, 22.264], [5.751, 2.135, 19.7], [2.764, 7.241, 23.785], [5.615, 8.989, 21.778], [4.552, 8.708, 17.746], [9.453, 0.242, 22.259], [6.867, 5.491, 23.362], [3.087, 8.991, 21.971], [0.324, 3.743, 23.73], [4.202, 7.243, 22.261], [5.574, 0.242, 23.734], [0.323, 0.241, 23.732], [4.659, 2.945, 14.973], [9.623, 1.907, 19.215], [7.552, 1.626, 19.031], [9.453, 7.242, 22.259], [3.441, 5.138, 14.527], [9.773, 6.609, 12.191], [4.323, 9.766, 13.677], [7.376, 4.305, 15.562], [6.461, 2.514, 16.55], [9.991, 8.74, 17.943], [10.38, 3.761, 15.699], [4.827, 0.277, 19.853], [2.237, 8.143, 14.131], [8.606, 0.308, 13.093], [5.96, 8.887, 19.515], [5.699, 5.209, 13.935], [0.023, 3.21, 13.507], [2.33, 0.699, 16.425], [5.958, 8.846, 15.681], [9.695, 5.684, 17.774], [3.761, 1.326, 13.02], [2.486, 3.596, 16.574], [1.024, 2.367, 18.341], [5.18, 4.558, 11.901]]}, "structure_after_r2SCAN": {"cell_angstrom": [10.5, 10.5, 29.0], "elements": "O O O O Si O O Si O O O Si O O Si O O Si O O O O O O O O O O Si O Si O Si O O Si O Si O O O O Si O Si O O Si O O Si Si Si O O Si O O O O O Si Si O Si Si O Si Si Si O O O O O O O O O O O Hf Hf O Hf Hf O O O O O O O O O O O O O Hf O Hf O Hf O O O Hf O O O O Hf O O O O O Hf O Hf O Hf Hf Hf Hf Hf Hf Hf Hf O O O Hf Hf O O Hf O O O Hf O Hf O Y O O La O O O O Y Y La Y O La O La O O O", "tags": "10111101010011110011001101001001100010001001010101010111000000010100100111211111222121211122212122222212121112221111221211211111212212222222111211111111111111111111", "positions_angstrom": [[1.241, 2.102, 9.685], [8.316, 8.392, 5.391], [6.564, 3.481, 10.151], [9.76, 1.135, 11.032], [0.327, -0.186, 11.192], [-0.529, 6.786, 14.432], [6.318, 6.711, 5.212], [6.371, 2.033, 10.856], [1.421, 1.264, 5.466], [6.611, 0.608, 10.012], [6.534, 1.057, 5.891], [5.37, 5.598, 5.904], [3.78, 9.992, 9.988], [4.421, 5.045, 9.433], [0.363, 8.063, 14.92], [0.176, 3.53, 11.723], [9.181, 1.003, 5.532], [1.27, 0.757, 8.763], [5.412, 4.19, 18.235], [9.274, 1.256, 14.404], [0.269, 9.429, 5.667], [5.67, 9.144, 5.699], [7.888, 8.592, 9.838], [3.382, 7.45, 9.115], [2.613, 5.385, 7.507], [6.607, 6.127, 10.501], [7.86, 4.992, 8.068], [8.038, 2.604, 7.249], [5.643, 4.806, 10.484], [3.978, 0.631, 5.667], [2.709, 4.539, 6.123], [9.388, 5.995, 10.144], [3.818, 8.409, 10.346], [3.137, 3.019, 6.42], [5.168, 0.045, 7.964], [8.206, 8.943, 8.291], [0.964, 9.988, 9.713], [0.126, 0.5, 6.05], [1.202, 4.577, 5.531], [2.591, 0.856, 7.836], [1.474, 0.33, 12.147], [9.595, 8.329, 7.712], [6.825, 8.054, 5.974], [5.386, 8.308, 10.73], [2.78, 1.459, 6.335], [4.687, 1.736, 10.602], [8.992, 4.563, 5.729], [6.875, 7.704, 10.79], [10.44, 6.802, 5.738], [7.151, 1.853, 12.249], [10.389, 5.257, 6.211], [2.988, 8.572, 13.216], [3.793, 6.082, 8.348], [-0.738, 9.276, 14.88], [9.391, 3.403, 9.478], [2.224, 3.911, 14.737], [3.939, 5.173, 5.235], [8.042, 10.459, 7.726], [7.034, 8.044, 7.602], [0.086, 0.824, 7.662], [4.993, 6.322, 7.304], [9.786, 8.22, 6.097], [7.77, 4.099, 6.719], [9.925, 9.147, 11.808], [9.235, 4.966, 8.938], [5.026, 0.422, 9.539], [6.305, 4.276, 6.06], [5.329, 0.082, 6.341], [-0.109, 2.622, 10.457], [7.97, 1.132, 6.614], [10.423, 5.112, 7.846], [2.888, 8.146, 11.636], [4.456, 0.701, 16.201], [8.598, 4.058, 19.714], [4.659, 7.547, 23.349], [3.53, 7.574, 19.718], [3.46, 4.018, 19.823], [7.122, 7.238, 15.752], [3.005, 5.798, 17.834], [7.046, 10.254, 14.627], [7.421, 2.296, 21.586], [0.701, 9.293, 22.975], [3.288, 0.544, 21.876], [7.543, 7.929, 12.234], [8.535, 4.046, 21.876], [4.561, 5.747, 19.172], [4.699, 5.791, 21.393], [1.145, 7.81, 16.31], [6.72, 9.476, 17.354], [3.376, 2.403, 17.846], [7.1, 7.542, 23.401], [1.849, 0.544, 23.4], [2.172, 5.794, 21.587], [1.426, 9.755, 18.56], [-0.592, 7.546, 23.347], [0.84, 4.808, 19.372], [4.659, 4.043, 23.35], [-0.549, 9.292, 21.39], [1.849, 4.043, 23.403], [0.7, 5.793, 22.975], [7.1, 0.543, 23.399], [5.953, 9.293, 22.976], [4.067, 7.613, 13.964], [0.701, 2.292, 22.975], [8.685, 1.548, 16.917], [-0.551, 5.794, 21.389], [8.947, 0.439, 19.726], [-0.366, 9.225, 19.263], [8.351, 5.212, 13.193], [2.172, 2.295, 21.586], [7.423, 9.293, 21.586], [7.42, 5.795, 21.585], [0.05, 2.278, 15.931], [0.573, 7.399, 19.18], [1.219, 2.76, 14.116], [8.6, 7.591, 19.693], [7.1, 4.045, 23.403], [4.699, 2.286, 21.393], [7.631, 7.614, 17.651], [-0.551, 2.285, 21.391], [1.979, 3.908, 18.172], [5.973, 7.11, 18.691], [5.952, 2.292, 22.977], [8.444, 10.258, 16.043], [8.348, 5.593, 15.205], [-0.804, 5.769, 19.26], [2.838, 0.456, 17.417], [2.153, 7.724, 18.004], [3.286, 4.045, 21.879], [4.837, 2.434, 19.337], [1.849, 7.543, 23.4], [4.7, 9.292, 21.393], [3.7, 8.992, 17.421], [8.538, 0.545, 21.874], [5.952, 5.794, 22.977], [2.172, 9.294, 21.586], [-0.591, 4.046, 23.345], [3.287, 7.546, 21.876], [4.659, 0.545, 23.349], [-0.592, 0.544, 23.347], [3.771, 3.251, 14.772], [8.765, 2.206, 18.866], [6.64, 1.932, 18.674], [8.537, 7.544, 21.874], [2.455, 5.284, 13.988], [9.498, 6.769, 12.122], [3.68, 10.026, 13.49], [6.562, 4.511, 15.24], [5.743, 2.689, 16.284], [9.203, 9.008, 17.512], [9.373, 3.866, 15.319], [3.934, 0.561, 19.506], [1.495, 8.356, 13.782], [8.327, -0.158, 12.854], [5.112, 9.175, 19.159], [4.794, 5.431, 13.86], [-1.338, 3.167, 13.2], [1.404, 0.83, 16.18], [5.196, 9.146, 15.408], [8.863, 5.964, 17.38], [3.056, 1.63, 12.768], [1.537, 3.97, 16.225], [0.179, 2.633, 18.027], [4.972, 4.46, 11.9]]}, "run_times": ["melt and quench of 2 cells with the learned potential PET-MAD, 64 runs (164 atoms): 2,555 to 6,030 s each on 4 vCPUs (AMD EPYC, Intel Xeon).", "r²SCAN relaxation, 128 runs (164 atoms): 91 to 1,056 s each on 16 vCPUs (AMD EPYC, Intel Xeon).", "HSE06 single point, 4 runs (164 atoms): 394 to 1,043 s each on 16 vCPUs (AMD EPYC, Intel Xeon)."]}